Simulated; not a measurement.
{"formula": "MgHg2Se3", "space_group": "Imm2", "property": "point defect", "of": {"defect": "interstitial Hg"}, "method": {"name": "r²SCAN+rVV10 supercell at one k-point, searched from several starting structures in PBEsol, corrected for its size, and set against HSE06's band edges", "program": "VASP 6.6.1, with our DFT code for the band edges and the permittivity, and pydefect 0.10.1 for the correction"}, "notes": ["Only its likeliest places were calculated, so a lower one may have been missed. Only the nearest neighbours are listed, so longer bonds may be left out."], "caution": "Some of these results are doubtful; see the notes after them.", "values": {"host_band_gap_eV": 0.97, "stable_charges": [2, 1, 0], "further_charges_may_be_stable": true, "transition_levels": [{"charges": "+2/+1", "above_valence_band_eV": 0.95, "below_conduction_band_eV": 0.02, "kind": "shallow donor"}, {"charges": "+1/0", "above_valence_band_eV": 0.96, "below_conduction_band_eV": 0.01, "kind": "shallow donor"}], "formation_energy_with_fermi_level_at_valence_band_top_eV": {"+2": -0.65, "+1": 0.29, "0": 1.26}, "formation_energy_with_fermi_level_in_mid_gap_eV": 0.32, "growth_for_these_energies": {"favours_the_defect": "most", "chemical_potentials_from_elements_at_0_K_eV": {"Hg": 0.0}, "in_equilibrium_with": ["the phases into which the crystal would decompose, in its place", "elemental Hg"]}, "opposite_growth": {"chemical_potentials_from_elements_at_0_K_eV": {"Hg": -0.44}, "in_equilibrium_with": ["the phases into which the crystal would decompose, in its place", "solid HgSe from the Materials Project", "solid MgSe from the Materials Project", "solid MgSe₂ from the Materials Project"], "adds_to_formation_energy_eV": 0.44}}, "structure": {"cell": {"a": 4.314, "b": 12.865, "c": 6.041}, "sites": [["Mg", "2a", 0, 0, 0], ["Hg", "4d", 0, 0.3343, 0.0058], ["Se", "2b", 0, 0.5, 0.2712], ["Se", "4d", 0, 0.1619, 0.2479]], "relaxed_in": "r²SCAN+rVV10", "starting_structure": "a calculated one from the Alexandria database"}, "ground_state": {"method": "r²SCAN+rVV10", "program": "our DFT code", "energy_above_hull_meV_per_atom": 36, "magnetic_order": "none"}, "notes_on_the_results": {"notes": ["Charges from +2 to 0 were calculated, in a supercell of 48 atoms whose images lie 10.5 Å apart. There, at one mean-value k-point, away from Γ, VASP relaxed 18 defect structures with PBEsol, and then, with r²SCAN+rVV10, the best at each charge that the defect held. A relaxation stops, often at its first step in the second functional, once it is predicted to gain under 4 meV more in the first or 8 meV in the second, and that gain is counted. One that runs out of steps may have up to 50 meV left. The size correction (after Kumagai and Oba) uses a static permittivity of 14.3 to 16.9 by axis, from our DFT code's perturbation theory with r²SCAN. That functional gives this crystal a direct gap of only 0.53 eV, so the permittivity is a rough one, from a coarse k-mesh that avoids the points of high symmetry.", "Aligned by the mean electrostatic potential, HSE06's valence-band top lies 0.26 eV below r²SCAN+rVV10's, and its conduction-band bottom 0.23 eV above r²SCAN+rVV10's, whose gap is 0.48 eV with the supercell's settings. These values leave out spin–orbit coupling, which narrows the ground state's gap by 0.08 eV. Unless it is said below, a deep level stays put while those edges move, so its depth changes by that edge's shift.", "The level (+2/+1) is shallow: no deeper state of its electron was found by a search that began in PBEsol, and a hydrogen-like model with a calculated band mass of 0.091 free-electron masses binds it by roughly 0.021 eV. The level (+1/0) is shallow: no deeper state of its electron was found by a search that began in PBEsol, and a hydrogen-like model with a calculated band mass of 0.091 free-electron masses binds it by under 0.01 eV.", "At a charge of +2, it has 4 Se at 2.61 to 2.78 Å, and one Mg atom has moved 3.0 Å away from it.", "These energies put the crystal 36 meV per atom above its competing phases of other formulas, so it is taken as level with them, which narrows the chemical potentials' range or fixes them.", "No run was made at a negative charge, since the search stops where PBEsol shows no level of the defect's own for more electrons, so such a state isn't ruled out. At charges of +2 and 0, seven of the structures began with this Hg exchanged with a nearby Mg, or in a further void, between cations. Low-lying results were relaxed at neighbouring charges too. The promising ones were relaxed with r²SCAN+rVV10 too, and were to count only where they lay over 0.05 eV below the best other structure. In VASP's runs with r²SCAN+rVV10, those led to a lower structure than the rest of the search did, by 0.35 eV at +2. At +2 this Hg has taken the place of one Mg, and lies 0.17 Å from that site. So the defect is there really Hg on Mg's site, with an interstitial Mg 3.19 Å away. At +2 that Mg has 4 Se at 2.57 to 2.60 Å. No barrier between the forms was calculated, so a higher one may persist, with other levels. With a shallow or a trapped carrier, the defect keeps the form that it has at the charge which binds that carrier. The distortions that might trap a carrier at +2 were sought only on the Hg and the atoms nearest it, which needn't include the displaced Mg. Once this Hg has the site of one Mg, and that atom lies about 4.7 Å away or more, the two are taken as separate defects, and aren't counted here. Those may together cost less.", "Where this defect's charge is +2, an atom has left its site, or a carrier lies some way off, so the defect has no clear centre. The size correction's point charge is then put at whichever of several places, among the defect's parts, makes the correction largest. One point charge describes so extended a defect only roughly, so that energy and its levels are less sure.", "With the Fermi level less than 0.33 eV above the valence-band top its energy is below zero, so it would form until it had pushed the Fermi level back.", "The remaining notes are on the crystal's structure and ground state.", "In r²SCAN+rVV10, a gap as narrow as this crystal's is often half the real one, or less."], "on_the_method": {"known_error": "This sort of defect wasn't checked systematically, but donors' levels deeper than 0.1 eV were 0.4 eV from measured ones on average, and anion vacancies' 0.6 eV; formation energies were 0.5 eV off for Schottky and Frenkel pairs, nearly all in halides, and a like calculation of neutral oxygen vacancies was 0.8 eV off."}}, "run_times": {"this_property": ["Our DFT code, r²SCAN single point, 2 runs (6 atoms): 7 s (72 k-points) and 12 s (240 k-points) on 4 vCPUs (Intel Xeon 6975P-C).", "Our DFT code, r²SCAN single point with band energies, 2 runs (6 atoms, 135 k-points): 13 s (bands at 4 k-points) and 34 s (bands at 136 k-points) on 4 vCPUs.", "Our DFT code, HSE06 single point (6 atoms, 135 k-points): 59 s on 16 vCPUs (AMD EPYC).", "Our DFT code, r²SCAN single point with band energies (6 atoms, 135 k-points, bands at 4 k-points): 7 s on 4 vCPUs (AMD EPYC).", "Our DFT code, r²SCAN DFPT permittivity and Born charges with their ground state (6 atoms, 48 k-points): 3.3 min on 4 vCPUs (Intel Xeon 6975P-C).", "Our DFT code, r²SCAN DFPT Γ-point phonons with their ground state (6 atoms, 48 k-points): 7.2 min on 4 vCPUs (AMD EPYC).", "pydefect, finite-size charge corrections, 15 runs: 2 to 8 s each on 4 vCPUs, summing to 45 s.", "Its runs, timed or not, include those on the perfect crystal, and any on an element, but not those behind its hull of competing phases."]}}